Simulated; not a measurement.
{"formula": "NbV4Cr5", "space_group": "P4/mmm", "property": "magnetocrystalline anisotropy and orbital moments", "method": {"name": "r²SCAN with spin–orbit coupling, in the projected form, by second variation, summed by tetrahedra", "program": "dft", "known_error": "On 20 ferromagnetic metals in our tests, given their measured structures and orders, it had the measured easy direction for 16 and the anisotropy constant within a factor of two for 10, but another order can reverse its sign. r²SCAN has no unique form for spins that can tilt. On 60 random magnets with small cells, in the DFT code but with smearing, older PAW data and coarser k-meshes, the spin–orbit part in its multicollinear form, which we trust less, differed from the projected form's by a median of 21%, and had the other sign for 6. In the projected form, second variation came within 10% of self-consistent runs for 56 of the 58 of those that had both."}, "notes": ["In the calculated order, spins are opposed in all of the Cr2–V1 pairs at 2.55 Å and in all of the Cr1–V2 pairs at 2.56 Å. An element's sites are numbered as they come in the structure. The real crystal's pattern can be another.", "The anisotropy is for 0 K, and includes the dipolar energy. We haven't tested the orbital moments against measurements.", "The remaining notes are on the crystal's structure and ground state.", "r²SCAN puts the magnetic metals Cr, Fe and Co too low in energy beside many of their compounds, so one that has been made can seem unstable, most of all where that element is among its competing phases.", "r²SCAN can give a metal moments that are too large, or that the real one lacks, and can choose the wrong order."], "caution": "The crystal's structure or ground state is in some doubt; see the notes after the results.", "values": {"anisotropy_constant_MJ_per_m3": -0.14, "anisotropy_energy_meV_per_magnetic_atom": -0.013, "easy_plane_at_right_angles_to": "c", "direction_is_clear_of_the_k_point_error": true, "orbital_moments_μB": {"spins along c": {"V1": -0.016, "V2": -0.014, "Cr1": -0.008, "Cr2": -0.015, "Cr3": -0.01}, "spins along a": {"V1": -0.016, "V2": -0.014, "Cr1": -0.009, "Cr2": -0.015, "Cr3": -0.009}}}, "structure": {"cell": {"a": 2.983, "c": 14.936}, "sites": [["Nb", "1a", 0, 0, 0], ["V", "2g", 0, 0, 0.2058], ["V", "2g", 0, 0, 0.4028], ["Cr", "1d", 0.5, 0.5, 0.5], ["Cr", "2h", 0.5, 0.5, 0.1097], ["Cr", "2h", 0.5, 0.5, 0.3042]], "relaxed_in": "r²SCAN", "starting_structure": "a calculated one from the Alexandria database"}, "ground_state": {"method": "r²SCAN", "program": "dft", "energy_above_hull_meV_per_atom": 84, "magnetic_order": "antiferromagnetic", "kind_of_order_is_decided_in_this_method": false}, "notes_on_the_results": {"notes": ["Spin–orbit coupling is added to the collinear state by second variation. In r²SCAN the spin moments within atomic spheres are V1 ±1.15, V2 ±1.06, Cr1 ±1.76, Cr2 ±1.49, Cr3 ±1.86 μB. The magnetic atoms are taken to be those of V1, V2, Cr1, Cr2 and Cr3.", "The spins lie in the plane at right angles to c. Along c they cost 0.0132 meV per magnetic atom more, so K = −0.143 MJ/m³, to within about 0.003 from the k-points and how they are summed.", "In meV per magnetic atom, the energy along a less that along c is made of −0.0082 from spin–orbit coupling in second variation with smearing, −0.0006 from removing the smearing and −0.0044 from the dipolar fields between the atoms (without a sample's shape). Half the change in each element's spin–orbit energy is Nb −0.0024, V +0.0009, Cr −0.0067. That splits what two elements cause together equally between them, and would add up to the first part if second order were exact.", "Orbital moments are means over a site's atoms, projected on orthogonalised (Löwdin) atomic orbitals, in second variation, and positive where parallel to the atom's spin.", "The dipolar part is summed over the spin density of the run without spin–orbit coupling. It leaves out each atom's field on itself, taking an atom to be all the points that lie nearest to it. With touching spheres as the atoms, it would be −0.0042 meV per magnetic atom, in place of −0.0044.", "In its projected form, r²SCAN sees the spin density only along the direction that is being tested, so a tilt of the spins away from that direction has no exchange field.", "The finest k-mesh has 1,296 points. The directions' energies are summed on it by tetrahedra, which have no smearing but converge more slowly with the k-mesh. The density, the spin and orbital moments and the elements' shares have a Gaussian smearing of 0.1 eV. The PAW data and the cutoff, of 528 eV, are the defaults of the DFT code.", "The remaining notes are on the crystal's structure and ground state.", "The magnetic order is undecided, since the lowest states are too close to rank with confidence."]}, "run_times": {"this_property": ["r²SCAN single point (20 atoms, 162 k-points, spin-polarised): 46 s on 8 vCPUs (Intel Xeon).", "NumPy and SciPy, dipolar sum over the spin density: 11 s on 8 vCPUs (Intel Xeon).", "r²SCAN single point with force-theorem magnetic anisotropy, continued from the converged state, 2 runs (20 atoms, 162 k-points, spin-polarised): 87 s and 4.8 min (1,296-point k-mesh for the non-self-consistent bands) on 8 vCPUs (Intel Xeon).", "Together these used 58 vCPU-minutes."]}}